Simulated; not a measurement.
{"formula": "MnCoRhGa", "space_group": "F-43m", "property": "magnetocrystalline anisotropy and orbital moments", "method": {"name": "r²SCAN with spin–orbit coupling, in the projected form, by second variation, summed by tetrahedra", "program": "dft", "known_error": "On 20 ferromagnetic metals in our tests, given their measured structures and orders, it had the measured easy direction for 16 and the anisotropy constant within a factor of two for 10, but another order can reverse its sign. r²SCAN has no unique form for spins that can tilt. On 60 random magnets with small cells, in the DFT code but with smearing, older PAW data and coarser k-meshes, the spin–orbit part in its multicollinear form, which we trust less, differed from the projected form's by a median of 21%, and had the other sign for 6. In the projected form, second variation came within 10% of self-consistent runs for 56 of the 58 of those that had both."}, "notes": ["The anisotropy is for 0 K, and includes the dipolar energy. We haven't tested the orbital moments against measurements.", "The remaining notes are on the crystal's structure and ground state.", "r²SCAN puts the magnetic metals Cr, Fe and Co too low in energy beside many of their compounds, so one that has been made can seem unstable, most of all where that element is among its competing phases.", "r²SCAN can give a metal moments that are too large, or that the real one lacks, and can choose the wrong order."], "caution": "Some of these results are doubtful; see the notes after them.", "values": {"anisotropy_constant_MJ_per_m3": -0.64, "anisotropy_energy_meV_per_magnetic_atom": -0.1, "easy_plane_at_right_angles_to": "[1 −1 1]", "direction_is_clear_of_the_k_point_error": true, "orbital_moments_μB": {"spins along [1 −1 1]": {"Mn": 0.02, "Co": 0.038, "Rh": -0.003}, "spins along [110]": {"Mn": 0.021, "Co": 0.039, "Rh": -0.002}}}, "structure": {"cell": {"a": 5.902}, "sites": [["Mn", "4a", 0, 0, 0], ["Co", "4c", 0.25, 0.25, 0.25], ["Rh", "4d", 0.75, 0.75, 0.75], ["Ga", "4b", 0.5, 0.5, 0.5]], "relaxed_in": "r²SCAN", "starting_structure": "a calculated one from the Materials Cloud three-dimensional crystals database, as copied in the data set Massive Atomic Diversity"}, "ground_state": {"method": "r²SCAN", "program": "dft", "energy_above_hull_meV_per_atom": 33, "magnetic_order": "antiferromagnetic"}, "notes_on_the_results": {"notes": ["In the calculated order, spins are opposed in 1/8 of the Co–Mn pairs at 2.56 Å. The real crystal's pattern can be another.", "Spin–orbit coupling is added to the collinear state by second variation. In r²SCAN the spin moments within atomic spheres are Mn ±3.60 and ±3.50; Co ±1.41 and ±1.27; Rh ±0.22 and ±0.15; Ga ±0.07 and ±0.02 μB. The magnetic atoms are taken to be those of Mn and Co.", "The spins lie in the plane at right angles to [1 −1 1]. Along [1 −1 1] they cost 0.103 meV per magnetic atom more, so K = −0.64 MJ/m³, to within about 0.02 from the k-points and how they are summed. The order has less symmetry than the crystal, and this is for the domain whose spins are reversed by the shortest step along [1 −1 2] and kept by that along [121].", "In meV per magnetic atom, the energy along [110] less that along [1 −1 1] is made of −0.010 from spin–orbit coupling in second variation with smearing, −0.007 from removing the smearing and −0.086 from the dipolar fields between the atoms (without a sample's shape). Half the change in each element's spin–orbit energy is Mn −0.003, Co +0.023, Rh −0.023, Ga −0.007. That splits what two elements cause together equally between them, and would add up to the first part if second order were exact. The shares leave out what removing the smearing adds, so they are at best a rough guide to which element causes the anisotropy.", "Orbital moments are means over a site's atoms, projected on orthogonalised (Löwdin) atomic orbitals, in second variation, and positive where parallel to the atom's spin.", "The elements' parts nearly cancel, so second variation may be far off a self-consistent result.", "The dipolar part is summed over the spin density of the run without spin–orbit coupling. It leaves out each atom's field on itself, taking an atom to be all the points that lie nearest to it.", "In its projected form, r²SCAN sees the spin density only along the direction that is being tested, so a tilt of the spins away from that direction has no exchange field.", "The finest k-mesh has 1,568 points. The directions' energies are summed on it by tetrahedra, which have no smearing but converge more slowly with the k-mesh. The density, the spin and orbital moments and the elements' shares have a Gaussian smearing of 0.1 eV. The PAW data and the cutoff, of 561 eV, are the defaults of the DFT code.", "The remaining notes are on the crystal's structure and ground state.", "In its magnetic order, a distortion strains the crystal by up to 0.4% and shifts atoms by up to 0.04 Å, which is averaged out in the structure that is given."]}, "run_times": {"this_property": ["r²SCAN single point (16 atoms, 196 k-points, spin-polarised): 96 s on 4 vCPUs (Intel Xeon).", "NumPy and SciPy, dipolar sum over the spin density: 18 s on 4 vCPUs (Intel Xeon).", "r²SCAN single point with force-theorem magnetic anisotropy, continued from the converged state, 2 runs (16 atoms, 196 k-points, spin-polarised): 4.3 min and 17 min (1,568-point k-mesh for the non-self-consistent bands) on 4 vCPUs (Intel Xeon).", "Together these used 91 vCPU-minutes."]}}